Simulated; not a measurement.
{"formula": "BaSm2Ti3O10", "space_group": "Cmcm", "property": "effective masses", "method": {"name": "r²SCAN without spin–orbit coupling or phonons, as the bare bands' conductivity masses, averaged over each edge's carriers at 300 K", "program": "Our DFT code and BoltzTraP2 26.3.1", "known_error": "We have no test with 4f electrons in the core, and in our tests against HSE06 with spin–orbit coupling, r²SCAN's mean masses were 8% off for the electrons of 12 semiconductors and 13% off for the holes of nine, which were mostly too light."}, "notes": ["A carrier's mass is the harmonic mean over directions.", "The distance to the next band is the least at one k-point, among the states within 0.1 eV of the edge.", "Real 4f levels, which are left out, can lie within the gap, and then take the place of a band edge.", "Values are capped at 50 mₑ. A heavier mass is only rough, and the interpolation's noise can make it far too light.", "Coordinates of k are in the reciprocal axes of the conventional cell.", "The remaining notes are on the crystal's structure and ground state.", "Sm is calculated as trivalent, with its 4f electrons held in the core, so their moment and levels are left out. Its PAW file is pslibrary's, regenerated with an added f projector that was set by agreement with VASP.", "Sm's empty 4f level may really lie below the conduction band, and narrow the gap.", "The gap in r²SCAN is usually too narrow, unless a real 4f level lies inside it."], "values": {"electron_mass_mₑ": 0.72, "electron_masses_by_direction_mₑ": {"along a": 0.44, "along c": 0.53, "along b": "over 50"}, "electron_density_of_states_mass_mₑ": 1.3, "effective_density_of_conduction_states_at_300_K_per_cm3": 3.6e+19, "conduction_bottom_at": "Γ", "distance_to_the_next_conduction_band_eV": 0.31, "hole_mass_mₑ": 1.7, "hole_masses_by_direction_mₑ": {"along a": 0.67, "along c": 3.6, "along b": "over 50"}, "hole_density_of_states_mass_mₑ": 3.0, "effective_density_of_valence_states_at_300_K_per_cm3": 1.3e+20, "valence_top_at": "zone-boundary point k = (0.5, 0.5, 0)", "distance_to_the_next_valence_band_eV": 0.08}, "structure": {"cell": {"a": 3.88, "b": 28.057, "c": 7.603}, "sites": [["Ba", "4c", 0, 0.2565, 0.25], ["Sm", "4c", 0, 0.4273, 0.25], ["Sm", "4c", 0, 0.5805, 0.25], ["Ti", "4a", 0, 0, 0], ["Ti", "8f", 0, 0.1454, 0.5053], ["O", "4b", 0, 0.5, 0], ["O", "4c", 0, 0.1472, 0.25], ["O", "4c", 0, 0.8787, 0.25], ["O", "4c", 0, 0.9812, 0.25], ["O", "8f", 0, 0.0664, 0.0599], ["O", "8f", 0, 0.2068, 0.5481], ["O", "8f", 0, 0.3705, 0.008]], "relaxed_in": "r²SCAN", "starting_structure": "a calculated one from the Materials Project"}, "ground_state": {"method": "r²SCAN", "program": "our DFT code", "energy_above_hull_meV_per_atom": 18, "magnetic_order_without_4f_moments": "none"}, "notes_on_the_results": {"notes": ["Electrons, whose edge lies at Γ: 0.44 mₑ along a, 0.53 along c and 13000 along b, with a harmonic mean of 0.72. Their density-of-states mass, with all bands and valleys, is 1.27 mₑ. At the edge's own wavevector, the next band lies 0.36 eV higher. Among the states within 0.1 eV of the edge, that vertical distance falls to about 0.31 eV.", "Holes, whose edge lies at the zone-boundary point k = (0.5, 0.5, 0): 0.67 mₑ along a, 3.60 along c and over 1100 along b, with a harmonic mean of 1.70. Their density-of-states mass, with all bands and valleys, is 3.03 mₑ. At the edge's own wavevector, the next band lies 0.24 eV lower. Among the states within 0.1 eV of the edge, that vertical distance falls to about 0.08 eV."]}, "run_times": {"this_property": ["Our DFT code, r²SCAN single point with band energies, 5 runs (32 atoms, 36 k-points): from 15 s (bands at 40 k-points) to 57 s (bands at 320 k-points) on 16 vCPUs (AMD EPYC), summing to 3.4 min.", "Our DFT code, r²SCAN single point with band energies (32 atoms, 36 k-points, bands at 2 k-points): 24 s on 4 vCPUs (AMD EPYC).", "BoltzTraP2, band interpolation and Boltzmann transport (32 atoms, 9 bands, 465 irreducible k-points): 4 s on 4 vCPUs (Intel Xeon).", "Together these used 56 vCPU-minutes."]}}